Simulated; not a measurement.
{"formula": "La2TlGe2", "space_group": "P4/mbm", "property": "optical response and colour of a metal", "method": {"name": "r²SCAN", "program": "dft", "known_error": "In our tests on 21 metals, its reflectance near 633 nm missed the measured one by 4 percentage points in the median, but by 19 to 28 in copper, TiN and AuAl₂, and in an earlier test by 38 in VN."}, "notes": ["The spectrum is that of independent particles, without local fields or spin–orbit coupling. The free electrons' damping isn't calculated, but taken as 0.1 eV. The transitions between bands are smeared by 0.1 eV, and their lifetimes, which would smooth peaks and dips, are left out.", "A reflectance is a flat surface's at normal incidence, and the colour is that of its mirror reflection in daylight. They and ε are means over polarisations. The film is free-standing and has that mean ε, and the sunlight is AM1.5G. The sphere is far smaller than the wavelength, and a value for a range is a mean over photon energy.", "r²SCAN misplaces the f levels of La, so the transitions from or to them are unreliable.", "The lowest plasmon is taken as the first energy at which ε₁ rises through zero with an ε₂ under 2, or under 5 if that zero is sharp. The strongest peak of energy loss can lie far higher. Over 8 eV ε₁ often grazes zero, so the plasmon can be many eV wide, and another zero could have counted. Its energy hasn't been tested against measurement."], "values": {"unscreened_plasma_energy_of_free_electrons_eV": 3.37, "least_unscreened_plasma_energy_over_polarisations_eV": 2.71, "polarisation_of_plasmon_and_onset": "along c", "lowest_plasmon_eV": 12.39, "interband_onset_eV": null, "reflectance_percent": {"450 nm": 50, "550 nm": 51, "633 nm": 54, "650 nm": 54}, "permittivity_at_633_nm": {"ε1": 1.6, "ε2": 22}, "interband_ε2": {"0.5 eV": 15, "0.75 eV": 21, "1 eV": 28, "1.25 eV": 35, "1.5 eV": 26, "2 eV": 22, "3 eV": 14, "5 eV": 8.2}, "colour_CIELAB": {"L*": 77, "a*": 2, "b*": 2, "C*": 3}, "sunlight_absorbed_by_an_opaque_piece_percent": 45, "daylight_through_a_10_nm_film_percent": 23, "width_of_hyperbolic_range_eV": 0.06, "absorption_of_a_small_sphere_in_water_um2_per_um3": {"400 to 700 nm": 15, "700 to 1350 nm": 4.8}, "mean_interband_ε2_from_800_to_2500_nm": 27}, "structure": {"cell": {"a": 7.896, "c": 4.357}, "sites": [["La", "4g", 0.1815, 0.6815, 0], ["Tl", "2b", 0, 0, 0.5], ["Ge", "4h", 0.388, 0.888, 0.5]], "relaxed_in": "r²SCAN", "starting_structure": "a calculated one from the Alexandria database"}, "ground_state": {"method": "r²SCAN", "program": "dft", "energy_above_hull_meV_per_atom": 0, "magnetic_order": "none"}, "notes_on_the_results": {"notes": ["The free electrons' plasma energy is 3.37 eV (2.7 across c and 4.4 along c). The plasmon is given for light polarised along c, where the crystal conducts best. That polarisation's ε₁ first rises through zero at 0.91 eV, but with an ε₂ of 19 that is too damped to count as a plasmon. The lowest zero that is sharp, or has little loss, is the plasmon at 12.39 eV.", "Up to 8 eV, the mean ε₂ of the transitions between bands has a local peak of 35 at 1.2 eV. For light polarised along c, the ε₂ of the transitions between bands is already over 1 at 0.3 eV, the lowest energy that is looked at, so no onset is given. A clear window, in which it stays under 1 just above the plasmon, is looked for only where the plasmon lies under 5 eV.", "At 633 nm, by axis, ε is 3.4 + 27i across c and −2.0 + 13i along c. Depending on the polarisation, it reflects 56% across c and 50% along c, a contrast of 7 points by the unrounded values.", "The absorption of a small sphere of it in water has no strong, clear peak between 0.5 and 5 eV, but rises to 67 μm² per μm³ by 5 eV. The sphere's plasmon needs ε₁ near −3.5 and a small ε₂.", "From 0.61 eV to 0.67 eV the crystal is hyperbolic: ε₁ is negative for one polarisation and positive for another, and in both larger in size than ε₂. The loss matters least at 0.66 eV, where ε is 25 + 24i across c and −21 + 20i along c. Its lower end is set by the positive ε₁, and just beyond it ε is 22 + 23i across c. Its upper end is set by the negative ε₁, and just beyond it ε is −19 + 20i along c."]}, "run_times": {"this_property": ["r²SCAN single point with independent-particle optics (10 atoms, 216 k-points, 187 bands, k·p interpolation between the k-points): 3.3 min on 4 vCPUs (Intel Xeon)."]}}